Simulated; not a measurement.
{"formula": "Cs2I4O11", "space_group": "P2_1/c", "property": "point defect", "of": {"defect": "interstitial Li"}, "method": {"name": "r²SCAN supercell at one k-point, searched from several starting structures in PBEsol, corrected for its size, and set against HSE06's band edges", "program": "VASP 6.6.1, with our DFT code for the band edges and the permittivity, and pydefect 0.10.1 for the correction"}, "notes": ["Charges from +1 to −1 were calculated, in a supercell of 136 atoms whose images lie 14.8 Å apart. There, at one mean-value k-point, away from Γ, VASP relaxed seven defect structures with PBEsol, and then, with r²SCAN, the best at each charge that the defect held. A relaxation stops, often at its first step in the second functional, once it is predicted to gain under 4 meV more in the first or 8 meV in the second, and that gain is counted. One that runs out of steps may have up to 50 meV left. The size correction (after Kumagai and Oba) uses a static permittivity of 9 to 34 by axis.", "Only its likeliest places were calculated, so a lower one may have been missed. Only the nearest neighbours are listed, so longer bonds may be left out. HSE06 often makes so wide a gap too narrow, by a few tenths of an eV or, in the widest, by over 2 eV, so levels may lie further from one edge or both than is given, and one just inside the true gap may be missed. The edges' error also passes into the formation energies of charged states, and of those with a shallow or localised carrier.", "The remaining notes are on the crystal's structure and ground state.", "The gap in r²SCAN is typically 20 to 30% too narrow, by our tests."], "caution": "Some of these results are doubtful; see the notes after them.", "values": {"host_band_gap_eV": 4.33, "stable_charges": [1], "further_charges_may_be_stable": true, "transition_levels": [], "formation_energy_with_fermi_level_at_valence_band_top_eV": {"+1": -0.23}, "formation_energy_with_fermi_level_in_mid_gap_eV": 1.93, "growth_for_these_energies": {"chemical_potentials_from_elements_at_0_K_eV": {"Li": -4.04}, "in_equilibrium_with": ["solid CsIO₃ from the Materials Project", "solid LiIO₃ from the Materials Project"]}}, "structure": {"cell": {"a": 12.818, "b": 7.474, "c": 16.241, "beta": 121.85}, "sites": [["Cs", "4e", 0.1247, 0.2459, 0.0606], ["Cs", "4e", 0.37, 0.2474, 0.4288], ["I", "4e", 0.009, 0.5166, 0.2343], ["I", "4e", 0.2324, 0.7207, 0.731], ["I", "4e", 0.27, 0.7232, 0.4953], ["I", "4e", 0.4929, 0.037, 0.738], ["O", "4e", 0.0613, 0.7455, 0.7202], ["O", "4e", 0.0776, 0.5317, 0.8936], ["O", "4e", 0.1074, 0.1147, 0.2501], ["O", "4e", 0.1583, 0.6781, 0.6033], ["O", "4e", 0.1635, 0.548, 0.4208], ["O", "4e", 0.2371, 0.5387, 0.2347], ["O", "4e", 0.3286, 0.7066, 0.9201], ["O", "4e", 0.3867, 0.1142, 0.2433], ["O", "4e", 0.3975, 0.0349, 0.6078], ["O", "4e", 0.3979, 0.5791, 0.5774], ["O", "4e", 0.4109, 0.7452, 0.7521]], "relaxed_in": "r²SCAN", "starting_structure": "a measured one from the Crystallography Open Database"}, "ground_state": {"method": "r²SCAN", "program": "our DFT code", "energy_above_hull_meV_per_atom": 0, "magnetic_order": "none"}, "notes_on_the_results": {"notes": ["Aligned by the mean electrostatic potential, HSE06's valence-band top lies 0.59 eV below r²SCAN's, and its conduction-band bottom 0.26 eV above r²SCAN's, whose gap is 3.48 eV with the supercell's settings. These values leave out spin–orbit coupling, which narrows the ground state's gap by 0.07 eV. Unless it is said below, a deep level stays put while those edges move, so its depth changes by that edge's shift.", "At a charge of +1, it has 3 O at 1.96 Å. At a charge of −1, it has 3 O at 1.89 to 2.07 Å, and one O atom has moved 1.7 Å off its site.", "By these energies the crystal can't form from I₂ and O₂ at 1000 K and 1 bar (−1.06 eV for I and −1.10 eV for O), so the growth that needs the least of those gases is taken, whether or not it is the best. From its element at 0 K, whatever else that would form, it costs 4.04 eV less.", "At a charge of −1 the defect has more electrons than its kind usually holds. The extra electrons may be trapped on the host's atoms beside it, and no run shows whether they would be lower if trapped far away.", "At a charge of −1, but for the move of the conduction-band bottom to HSE06's, electrons are bound hardly more deeply than in the perfect crystal, if at all, and may lie on the host. So that charge isn't counted. Whether a charge more negative than +1 is stable isn't known, since that turns on an energy that this method can't give.", "These numbers aren't settled, and are only for information. With the Fermi level at the valence-band top, the formation energy came out at 2.78 eV at a charge of 0 and 4.47 eV at −1. Counted from the valence-band top, the runs put the level (+1/−1) at 2.35 eV.", "With the Fermi level less than 0.23 eV above the valence-band top its energy is below zero, so it would form until it had pushed the Fermi level back."], "on_the_method": {"known_error": "This sort of defect wasn't checked systematically, but donors' levels deeper than 0.1 eV were 0.4 eV from measured ones on average, and anion vacancies' 0.6 eV; formation energies were 0.5 eV off for Schottky and Frenkel pairs, nearly all in halides, and a like calculation of neutral oxygen vacancies was 0.8 eV off."}}, "run_times": {"this_property": ["Our DFT code, r²SCAN single point (68 atoms, 12 k-points): 31 s on 16 vCPUs (Intel Xeon).", "Our DFT code, HSE06 single point with band energies (68 atoms, 4 k-points, bands at 2 k-points): 6.9 min on 32 vCPUs (Intel Xeon).", "Our DFT code, r²SCAN single point with band energies (68 atoms, 16 k-points, bands at 4 k-points): 35 s on 16 vCPUs (Intel Xeon).", "Our DFT code, r²SCAN DFPT Γ-point phonons, permittivity and Born charges with their ground state (68 atoms, 12 k-points, further k-points of its own for the field's response): 17 min on 16 vCPUs (Intel Xeon).", "pydefect, finite-size charge corrections, 7 runs: 2 to 3 s each on 4 vCPUs, summing to 15 s.", "Its runs, timed or not, include those on the perfect crystal, and any on an element, but not those behind its hull of competing phases."]}}